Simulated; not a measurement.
{"material": "amorphous SiO₂/largely crystalline HfO₂ with an oxide layer of 75% Sm and 25% Ta", "family": "dipole layers between amorphous silica and largely crystalline hafnia", "design": {"dopant": "Sm", "codopant": "Ta", "share": 25}, "added_cations_1e14_per_cm2": {"Sm": 5.44, "Ta": 1.81}, "method": "Learned potentials made this structure. NEP89 quenched the two films, and PET-MAD relaxed them, and then, with every mass set to 25 u, melted the middle of the stack at 5000 K, held it at 3200 K for 4.5 ps, cooled it to 1400 K in 9 ps and then to 100 K, and relaxed it. r²SCAN in our DFT code at 500 eV (PAW, Γ point, dipole correction) then relaxed it for up to 12 steps, towards 0.12 eV/Å. Atoms tagged 0 stayed where the potentials put them, and those tagged 2 moved as one body. The undoped stacks' and crystalline oxides' values were calculated beforehand in our DFT code, with the same PAW files. A threshold shift is the vacuum step of a blank, which is the same stack with a layer of HfO₂, less this stack's. The learned potential is poor for open 4f shells, so it melted Y in place of Sm, and only the DFT relaxation tells the two apart. There Sm is trivalent, with its 4f electrons held in the core, so their levels are left out of the gap.", "check_against_measurements": "This method missed its check: for six elements, differences between mean shifts were 0.32 V off, where 0.25 was allowed and predicting no change gives 0.44. That supports a large change's direction, and not its size. The other quantities are unchecked. No measured shift was compared for Sm.", "limits": "There is no silicon channel, gate metal or fixed charge, and the layer was put at the interface by hand. The potentials have no explicit long-range electrostatics. PET-MAD's energies favour large dipoles more than r²SCAN's do, so it probably exaggerates differences between layers. The slab's free faces can set its gap. The melt's height is fixed by an assumed volume for each oxide, which the added thickness mostly repeats.", "note": "This is one small glass. Its step scatters from glass to glass by 0.6 to 1.2 V, depending on the layer, so only the mean of many is a prediction. A state's shares are as our DFT code divides it among the atoms, and another division would give other shares.", "caution": "Some of these results are doubtful; see the notes after them.", "zero_of_the_shifts": "The blank only adds HfO₂ to HfO₂, which should shift nothing, yet its vacuum step lies 0.26 ± 0.05 V from that of the stack with no layer, for an unknown cause. So the zero of these shifts is unsure by about that much, and those from the blank were mostly more negative than the measured ones.", "threshold_shift_of_all_cells_V": {"mean": -0.351, "standard_error": 0.07, "cells": 128, "mean_from_the_stack_with_no_layer": -0.087}, "r2SCAN": {"vacuum_step_hafnia_less_silica_eV": -0.515, "slab_gap_eV": 4.305, "highest_filled_state_shares": {"Si": 0.0, "O": 0.95, "Hf": 0.04, "Sm": 0.01, "Ta": 0.0}, "lowest_empty_state_shares": {"Si": 0.04, "O": 0.49, "Hf": 0.16, "Sm": 0.08, "Ta": 0.23}, "threshold_shift_V": -0.858, "largest_force_left_eV_per_angstrom": 0.924, "dopants": {"Sm": {"effective_coordination_number": 5.77, "oxygen_bond_angstrom": 2.346, "share_of_its_oxygens_on_Si": 0.27, "share_of_its_oxygens_on_Hf": 0.58}, "Ta": {"effective_coordination_number": 5.0, "oxygen_bond_angstrom": 1.954, "share_of_its_oxygens_on_Si": 0.17, "share_of_its_oxygens_on_Hf": 0.58}}, "Si_O_Si_bridges": 44, "oxygens_on_one_Si": 8, "O_O_bonds": 0}, "structure_from_the_learned_potentials": {"cell_angstrom": [10.5, 10.5, 29.0], "elements": "Si Si Si O Si O Si O O O O Si Si Si Si O O Si O Si Si O O Si O Si O O Si O O Si O Si O Si Si O Si Si Si O O O O O O O O Si O O O O Si O O O O O O O O O O O O O O O O O O Hf Hf O O O O O O O O O Hf O O O O O O O O Hf O O O Hf O Hf O O Hf O Hf Hf Hf O O O Hf O O Hf Hf O O Hf O O Hf Hf O O O Hf Hf O O Hf Hf O Hf O O O O Hf Hf O O Hf O O Sm O O Ta Sm O O O O Sm O O Ta O O O Sm O Sm O O Sm", "tags": "1011110001110111010111011010011010000100011100000101010010010000010101112111121121112221222121112212112211222222221122221121211112112121121212211111111111111111111111", "positions_angstrom": [[2.675, 6.989, 11.278], [4.583, 10.281, 6.011], [5.53, 6.192, 11.004], [10.38, 10.249, 11.831], [0.474, 9.856, 15.524], [8.188, 3.948, 9.985], [7.96, 3.932, 8.397], [3.571, 0.845, 5.253], [2.392, 4.998, 7.515], [10.456, 8.739, 9.865], [5.775, 6.867, 9.552], [8.308, 7.303, 11.731], [2.43, 1.911, 5.77], [3.662, 0.778, 11.381], [4.388, 3.331, 10.227], [3.222, 0.609, 9.817], [4.439, 0.126, 7.614], [1.582, 4.114, 11.256], [9.932, 1.533, 7.269], [9.153, 3.477, 11.189], [9.432, 9.792, 10.585], [4.195, 6.736, 11.816], [4.771, 2.489, 8.792], [1.31, 9.786, 12.403], [5.306, 4.584, 10.667], [3.667, 1.329, 8.416], [2.927, 6.826, 9.686], [2.744, 3.464, 5.342], [8.448, 7.494, 6.568], [9.173, 7.07, 13.078], [2.216, 0.652, 12.172], [3.612, 7.319, 6.298], [1.612, 5.773, 11.704], [7.721, 10.218, 5.829], [0.664, 5.128, 5.649], [2.115, 6.365, 8.346], [6.062, 6.389, 8.036], [6.822, 0.527, 13.942], [2.249, 4.91, 5.89], [8.604, 1.15, 8.123], [9.87, 1.815, 5.666], [2.812, 3.83, 10.228], [8.216, 8.912, 11.251], [8.982, 6.634, 10.367], [9.361, 3.34, 5.328], [0.924, 1.578, 5.201], [7.606, 2.42, 7.938], [9.434, 7.773, 7.846], [8.337, 8.736, 5.527], [9.969, 7.309, 9.271], [4.711, 6.505, 7.176], [4.422, 2.221, 11.433], [7.852, 10.403, 7.442], [9.105, 2.11, 14.613], [9.651, 4.77, 6.072], [9.295, 4.494, 7.644], [0.629, 6.245, 8.955], [6.132, 10.405, 5.484], [3.072, 6.178, 5.242], [8.518, 2.019, 11.655], [4.128, 8.732, 5.712], [7.008, 7.414, 7.262], [8.808, 6.131, 5.737], [6.715, 4.896, 8.026], [2.352, 7.602, 7.308], [1.17, 9.886, 14.024], [8.712, 0.802, 5.086], [2.017, 8.391, 11.882], [2.51, 1.845, 7.397], [9.031, 0.525, 9.586], [6.816, 6.621, 11.896], [0.178, 3.636, 10.584], [8.76, 1.737, 23.841], [3.18, 6.922, 19.808], [8.556, 0.04, 19.801], [2.12, 8.673, 20.034], [4.429, 7.297, 18.027], [8.73, 3.488, 21.886], [6.909, 6.79, 18.826], [7.021, 3.945, 18.816], [1.075, 8.723, 23.914], [4.693, 8.675, 20.225], [5.948, 5.275, 16.309], [2.136, 1.8, 19.872], [4.884, 5.226, 22.37], [8.763, 8.73, 23.85], [8.727, 10.477, 21.894], [1.839, 7.0, 18.039], [6.004, 3.479, 22.074], [3.514, 1.73, 23.852], [8.733, 6.988, 21.885], [4.567, 1.696, 20.25], [0.76, 6.982, 22.085], [3.099, 3.59, 19.705], [2.109, 5.258, 20.025], [9.455, 5.238, 20.093], [3.516, 8.721, 23.841], [7.474, 6.979, 23.467], [9.367, 2.564, 17.902], [10.14, 5.234, 22.372], [4.369, 3.59, 18.018], [9.063, 4.225, 12.609], [7.468, 3.483, 23.467], [3.481, 6.959, 21.892], [8.637, 7.088, 19.766], [3.328, 10.469, 19.784], [10.14, 8.729, 22.383], [3.474, 10.482, 21.896], [3.475, 3.47, 21.887], [3.514, 5.217, 23.847], [10.14, 1.731, 22.379], [1.073, 1.732, 23.909], [1.07, 5.232, 23.904], [7.471, 10.481, 23.475], [3.177, 7.754, 16.453], [9.88, 10.426, 18.226], [0.752, 3.481, 22.088], [2.225, 10.477, 23.484], [6.324, 8.727, 23.898], [0.753, 10.479, 22.101], [8.693, 3.336, 19.698], [5.693, 5.293, 18.243], [6.319, 5.23, 23.896], [10.05, 1.702, 20.216], [8.76, 5.238, 23.837], [1.194, 5.14, 16.777], [4.873, 0.031, 14.214], [4.108, 8.99, 15.162], [6.492, 2.001, 16.39], [2.223, 6.973, 23.477], [0.711, 8.757, 18.555], [4.7, 10.252, 18.255], [4.883, 1.731, 22.376], [9.943, 8.724, 20.25], [6.321, 1.736, 23.9], [9.529, 7.542, 17.998], [10.1, 5.933, 15.788], [4.892, 8.725, 22.374], [0.715, 1.638, 18.418], [5.999, 10.48, 22.09], [7.235, 0.01, 18.184], [2.224, 3.477, 23.475], [6.006, 6.976, 22.076], [4.647, 5.308, 20.125], [5.225, 3.436, 15.532], [9.403, 9.46, 15.529], [6.454, 3.372, 13.726], [6.054, 8.832, 18.512], [5.916, 1.846, 18.553], [1.596, 3.49, 12.718], [0.628, 0.898, 16.058], [1.142, 3.893, 15.251], [7.489, 1.725, 20.099], [8.506, 1.006, 16.496], [3.794, 1.62, 14.68], [2.708, 6.026, 15.74], [7.731, 2.112, 13.408], [1.526, 3.534, 18.022], [1.913, 10.433, 18.285], [6.672, 8.419, 16.787], [8.517, 7.502, 16.066], [4.549, 10.264, 12.264], [0.032, 5.298, 13.701], [7.386, 8.854, 19.978], [1.316, 8.759, 16.36], [1.607, 2.032, 14.334]]}, "structure_after_r2SCAN": {"cell_angstrom": [10.5, 10.5, 29.0], "elements": "Si Si Si O Si O Si O O O O Si Si Si Si O O Si O Si Si O O Si O Si O O Si O O Si O Si O Si Si O Si Si Si O O O O O O O O Si O O O O Si O O O O O O O O O O O O O O O O O O Hf Hf O O O O O O O O O Hf O O O O O O O O Hf O O O Hf O Hf O O Hf O Hf Hf Hf O O O Hf O O Hf Hf O O Hf O O Hf Hf O O O Hf Hf O O Hf Hf O Hf O O O O Hf Hf O O Hf O O Sm O O Ta Sm O O O O Sm O O Ta O O O Sm O Sm O O Sm", "tags": "1011110001110111010111011010011010000100011100000101010010010000010101112111121121112221222121112212112211222222221122221121211112112121121212211111111111111111111111", "positions_angstrom": [[2.824, 6.994, 11.191], [4.583, 10.281, 6.011], [5.667, 6.236, 10.99], [10.741, 10.46, 11.621], [0.859, 9.927, 15.301], [8.209, 3.968, 9.961], [7.96, 3.932, 8.397], [3.571, 0.845, 5.253], [2.392, 4.998, 7.515], [10.495, 8.832, 9.788], [5.854, 6.926, 9.538], [8.452, 7.361, 11.851], [2.43, 1.911, 5.77], [3.984, 0.824, 11.38], [4.463, 3.404, 10.19], [3.368, 0.617, 9.868], [4.439, 0.126, 7.614], [1.657, 4.214, 11.172], [9.932, 1.533, 7.269], [9.309, 3.612, 11.068], [9.571, 9.896, 10.614], [4.317, 6.745, 11.783], [4.771, 2.489, 8.792], [1.576, 9.801, 12.264], [5.418, 4.641, 10.599], [3.667, 1.329, 8.416], [3.051, 6.74, 9.613], [2.744, 3.464, 5.342], [8.448, 7.494, 6.568], [9.241, 7.064, 13.225], [2.636, 0.587, 12.306], [3.612, 7.319, 6.298], [1.749, 5.825, 11.674], [7.721, 10.218, 5.829], [0.664, 5.128, 5.649], [2.115, 6.365, 8.346], [6.062, 6.389, 8.036], [7.543, 1.01, 14.026], [2.249, 4.91, 5.89], [8.604, 1.15, 8.123], [9.87, 1.815, 5.666], [2.897, 3.9, 10.177], [8.464, 9.011, 11.457], [9.078, 6.735, 10.439], [9.361, 3.34, 5.328], [0.924, 1.578, 5.201], [7.606, 2.42, 7.938], [9.434, 7.773, 7.846], [8.337, 8.736, 5.527], [10.002, 7.383, 9.285], [4.711, 6.505, 7.176], [4.511, 2.36, 11.44], [7.852, 10.403, 7.442], [9.569, 3.13, 14.592], [9.651, 4.77, 6.072], [9.295, 4.494, 7.644], [0.653, 6.306, 8.982], [6.132, 10.405, 5.484], [3.072, 6.178, 5.242], [8.856, 2.168, 11.697], [4.128, 8.732, 5.712], [7.008, 7.414, 7.262], [8.808, 6.131, 5.737], [6.715, 4.896, 8.026], [2.352, 7.602, 7.308], [1.362, 9.486, 13.816], [8.712, 0.802, 5.086], [2.244, 8.464, 11.593], [2.51, 1.845, 7.397], [9.013, 0.568, 9.602], [6.924, 6.717, 11.888], [0.28, 3.817, 10.405], [9.491, 2.268, 23.724], [3.881, 7.44, 19.701], [9.247, 0.552, 19.692], [2.83, 9.205, 19.862], [5.144, 7.787, 17.938], [9.461, 4.019, 21.77], [7.753, 7.347, 18.468], [7.727, 4.547, 18.773], [1.807, 9.254, 23.798], [5.403, 9.205, 20.098], [6.917, 5.866, 16.218], [2.813, 2.299, 19.849], [5.616, 5.757, 22.254], [9.495, 9.261, 23.734], [9.458, 11.008, 21.778], [2.557, 7.448, 17.945], [6.736, 4.01, 21.958], [4.246, 2.261, 23.736], [9.464, 7.519, 21.769], [5.235, 2.269, 20.124], [1.491, 7.513, 21.969], [3.816, 4.081, 19.627], [2.851, 5.75, 19.953], [10.182, 5.764, 19.99], [4.247, 9.252, 23.724], [8.205, 7.51, 23.35], [10.069, 3.062, 17.805], [10.871, 5.765, 22.256], [5.051, 4.231, 17.877], [9.122, 4.443, 12.418], [8.2, 4.014, 23.35], [4.212, 7.49, 21.776], [9.373, 7.625, 19.656], [4.003, 11.001, 19.663], [10.871, 9.26, 22.267], [4.206, 11.014, 21.78], [4.207, 4.001, 21.77], [4.245, 5.748, 23.73], [10.872, 2.262, 22.262], [1.804, 2.263, 23.793], [1.802, 5.762, 23.788], [8.203, 11.012, 23.358], [3.844, 8.185, 16.354], [10.578, 10.944, 18.116], [1.484, 4.012, 21.972], [2.956, 11.008, 23.368], [7.056, 9.258, 23.782], [1.485, 11.01, 21.984], [9.409, 3.879, 19.585], [6.398, 5.863, 18.158], [7.05, 5.761, 23.78], [10.747, 2.22, 20.131], [9.492, 5.769, 23.721], [1.955, 5.547, 16.694], [5.596, 0.348, 14.07], [4.72, 9.383, 15.016], [7.131, 2.706, 16.191], [2.955, 7.504, 23.361], [1.392, 9.254, 18.392], [5.365, 10.811, 18.146], [5.615, 2.262, 22.26], [10.654, 9.256, 20.134], [7.053, 2.267, 23.783], [10.272, 8.007, 17.925], [10.763, 6.135, 15.912], [5.623, 9.256, 22.258], [1.383, 2.142, 18.431], [6.73, 11.011, 21.974], [7.925, 0.545, 18.072], [2.955, 4.008, 23.359], [6.737, 7.506, 21.96], [5.402, 5.867, 20.021], [5.638, 4.108, 15.442], [9.802, 9.617, 15.563], [6.724, 3.831, 13.54], [6.707, 9.406, 18.386], [6.633, 2.429, 18.398], [1.57, 3.495, 12.587], [0.998, 1.055, 15.523], [2.032, 4.269, 15.158], [8.213, 2.258, 19.996], [9.152, 1.408, 16.271], [4.545, 1.898, 14.561], [3.599, 6.38, 15.741], [8.159, 2.748, 13.42], [2.261, 3.971, 17.964], [2.6, 11.001, 18.112], [7.158, 9.076, 16.616], [8.782, 7.547, 16.177], [5.122, 10.478, 12.15], [0.185, 5.17, 13.868], [8.076, 9.355, 19.84], [1.931, 9.146, 16.271], [2.382, 2.299, 14.265]]}, "notes_on_the_results": {"known_limit": "Where our DFT code holds a lanthanide's 4f shell in the core, it uses pslibrary's PAW files with an added f projector. That projector was set by agreement with VASP, so a repeat in VASP isn't wholly independent. "}, "run_times": ["melt and quench of 2 cells with the learned potential PET-MAD, 64 runs (166 atoms): 3,091 to 5,809 s each on 4 vCPUs (AMD EPYC, Intel Xeon).", "r²SCAN relaxation in our DFT code, 128 runs (166 atoms): 147 to 1,119 s each on 16 vCPUs (AMD EPYC, Intel Xeon).", "HSE06 single point in our DFT code, 4 runs (166 atoms): 480 to 665 s each on 16 vCPUs (AMD EPYC)."]}